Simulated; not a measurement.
{"formula": "Nd2O2Se", "space_group": "P-3m1", "property": "dielectric response", "method": {"name": "r²SCAN perturbation theory, at 0 K", "program": "our DFT code", "known_error": "In our tests against measurements, in r²SCAN, electronic permittivities of main-group and closed-shell compounds were typically 4% too high (65 crystals), and static ones under 20 were 4% off (85, mostly measured at room temperature); in oxides with 4f in the core, three electronic ones were within 7% and four static ones under 30 were 1 to 22% off."}, "notes": ["The indices and the reflectance, at normal incidence, hold well below the gap and above the vibrations, and the polarisability is by Clausius and Mossotti's relation. A single permittivity is a mean over directions, and the single index and the reflectance follow from the mean electronic permittivity. The principal indices are listed lowest first, and the birefringence is their spread.", "Tensors have x along a and y in the plane of a and b, and a Born tensor is that of the atom at its site's listed position, with a row for each direction of the field.", "The listed frequencies are harmonic, at Γ and transverse, with each degenerate set given once. Stability away from Γ wasn't calculated.", "The remaining notes are on the crystal's structure and ground state.", "Nd is calculated as trivalent, with its 4f electrons held in the core, so their moment and levels are left out. Its PAW file is pslibrary's, regenerated with an added f projector that was set by agreement with VASP.", "The gap in r²SCAN is usually too narrow, but the 4f levels that are left out, above all Pr's and Tb's, can really lie inside a wide gap, and make the real one narrower still."], "caution": "The crystal's structure or ground state is in some doubt; see the notes after the results.", "values": {"static_permittivity": 13.7, "electronic_permittivity": 5.2, "ionic_permittivity": 8.5, "refractive_index": 2.28, "principal_refractive_indices": [2.276, 2.276, 2.289], "birefringence": 0.013, "reflectance_below_the_gap": 0.152, "electronic_polarisability_Å3_per_formula_unit": 13.6, "static_permittivity_tensor": [[13.6, 0, 0], [0, 13.6, 0], [0, 0, 14.0]], "electronic_permittivity_tensor": [[5.18, 0, 0], [0, 5.18, 0], [0, 0, 5.24]], "born_charges_e": [{"site": "Nd", "mean": 3.94, "tensor": [[3.83, 0, 0], [0, 3.83, 0], [0, 0, 4.17]]}, {"site": "O", "mean": -2.82, "tensor": [[-2.75, 0, 0], [0, -2.75, 0], [0, 0, -2.96]]}, {"site": "Se", "mean": -2.24, "tensor": [[-2.15, 0, 0], [0, -2.15, 0], [0, 0, -2.42]]}], "infrared_active_frequencies_cm-1": [133, 170, 331, 406], "permittivity_that_each_adds": [2.27, 1.78, 3.32, 1.12], "other_optical_frequencies_cm-1": [106, 200, 391, 425], "highest_polar_longitudinal_frequency_cm-1": 534}, "structure": {"cell": {"a": 4.005, "c": 7.042}, "sites": [["Nd", "2d", "1/3", "2/3", 0.2885], ["O", "2d", "1/3", "2/3", 0.6255], ["Se", "1a", 0, 0, 0]], "relaxed_in": "r²SCAN", "starting_structure": "a measured one from the Crystallography Open Database"}, "ground_state": {"method": "r²SCAN", "program": "our DFT code", "energy_above_hull_meV_per_atom": 0, "magnetic_order_without_4f_moments": "none"}, "notes_on_the_results": {"notes": ["Of the 8.50 that the ions add to the mean permittivity, 3.32 comes from the vibration at 331 cm⁻¹ (kinetic energy 91% O), 2.27 from that at 133 cm⁻¹ (80% Se and 20% Nd) and 1.78 from that at 170 cm⁻¹ (76% Se and 23% Nd). The polar vibrations' mean frequency, weighted by what each adds and taken over inverse squares, is 193 cm⁻¹.", "The lowest optical vibration's kinetic energy is 98% Nd, and the highest one's 99% O.", "The structure's symmetry forbids piezoelectricity.", "The remaining notes are on the crystal's structure and ground state.", "Learned potentials relaxed some other structures of this formula and put them higher, and DFT didn't calculate them, so one may still be lower."]}, "run_times": {"this_property": ["Our DFT code, r²SCAN DFPT Γ-point phonons, permittivity and Born charges with their ground state (5 atoms, 144 k-points, 144-point k-mesh for the field's response in a reduced basis, 600-point k-mesh for the sum of the electric susceptibility): 76 s on 4 vCPUs (AMD EPYC)."]}}